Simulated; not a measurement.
{"formula": "La4FeBi2", "space_group": "I4/mmm", "property": "electric field gradients and quadrupole couplings", "method": {"name": "r²SCAN+rVV10", "program": "dft", "known_error": "In our tests on 74 crystals, none a known magnet or with a U, 83 quadrupole couplings lay typically 10% from the measured ones, but small ones can be far off, and in four salts with nearly degenerate d orbitals Fe's Mössbauer splittings were mostly 1.6 to 3 times too large."}, "notes": ["The gradients are for atoms at rest. Vzz is the tensor's principal value of largest size. A coupling is the size of eQVzz/h, for the isotope's tabulated quadrupole moment Q (Stone, IAEA, INDC(NDS)-0833, 2021, and for Bi arXiv:2503.19488). A site's number counts its element's sites in the structure's order. The gradients are calculated with harder PAW data than usual, which can change the gradients at elements other than Bi by about a tenth.", "Spin–orbit coupling is left out, which can move the gradients at and beside Bi. In our tests it moved some heavy elements' by next to nothing, and Bi's in Bi₂Se₃ by over half.", "The gradients are those of the magnetic state, whose order, uneven filling of the orbitals or slight distortion can give a site a gradient or an asymmetry that the structure's symmetry forbids. Where it makes a site's atoms differ, the largest is given. An NQR line leaves out the hyperfine field of that order, which would split it.", "The remaining notes are on the crystal's structure and ground state.", "r²SCAN puts the magnetic metals Cr, Fe and Co too low in energy beside many of their compounds, so one that has been made can seem unstable, most of all where that element is among its competing phases."], "caution": "Some of these results are doubtful; see the notes after them.", "values": {"sites": {"La1": {"Vzz_1e21_V_per_m2": 35.6, "asymmetry": 0.42, "isotope": "139La", "quadrupole_coupling_size_MHz": 177, "highest_NQR_line_MHz": 37.3}, "La2": {"Vzz_1e21_V_per_m2": -10.2, "asymmetry": 0.0, "isotope": "139La", "quadrupole_coupling_size_MHz": 50.7, "highest_NQR_line_MHz": 10.9}, "Fe": {"Vzz_1e21_V_per_m2": -9.59, "asymmetry": 0.0}, "Bi": {"Vzz_1e21_V_per_m2": -3.77, "asymmetry": 0.0, "Vzz_axis": "along c (towards a neighbouring La)", "isotope": "209Bi", "quadrupole_coupling_size_MHz": 38.5, "highest_NQR_line_MHz": 6.41}}}, "structure": {"cell": {"a": 4.96, "c": 17.814}, "sites": [["La", "4c", 0, 0.5, 0], ["La", "4e", 0, 0, 0.1676], ["Fe", "2a", 0, 0, 0], ["Bi", "4e", 0, 0, 0.3562]], "relaxed_in": "r²SCAN+rVV10", "starting_structure": "a calculated one from the Alexandria database"}, "ground_state": {"method": "r²SCAN+rVV10", "program": "dft", "energy_above_hull_meV_per_atom": 116, "magnetic_order": "ferromagnetic", "kind_of_order_is_decided_in_this_method": false}, "notes_on_the_results": {"notes": ["By Löwdin's projections, Bi's p orbital along the axis of Vzz holds 1.29 electrons, and the two across it 1.29 each on average. These counts move charge from anions to cations, so they compare only between sites with like neighbours, and to about 0.03 electron. In our tests an imbalance of under 0.2 electron followed the gradient poorly.", "At La1, La2 and Fe, a coarser mesh of k-points may change the gradient by up to a quarter, or by 0.04 × 10²¹ V/m² where it is small.", "The remaining notes are on the crystal's structure and ground state.", "The magnetic order is undecided, since the lowest states are too close to rank with confidence. DFT often gives a metal weak moments that the real one lacks, so this one's may not be real."]}, "run_times": {"this_property": ["r²SCAN+rVV10 single point with electric field gradients, 2 runs (7 atoms, spin-polarised, 800 eV cutoff): 2.1 min (972 k-points) and 3.2 min (1,944 k-points) on 16 vCPUs (AMD EPYC).", "r²SCAN+rVV10 single point (7 atoms, 392 k-points, spin-polarised): 33 s on 16 vCPUs (AMD EPYC).", "Together these used 93 vCPU-minutes."]}}